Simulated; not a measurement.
{"series": "Films of YAl (CrB type) with diffuse faces", "what_changes": "the face and the current's direction", "about": "These values are gathered from the members' own records, and the series may have further members that aren't given here. A pair of members is compared in the methods that have both. The methods disagree on it if two put it in opposite orders, each by more than any stated margin, and it's otherwise too close to tell if one is within that margin. Signs are counted likewise. A percentage is null where the mean size is within the margin. Agreement between methods doesn't show that they're right.", "quantities": [{"quantity": "the resistivity at 10 nm and 295 K, in µΩ cm", "methods_and_checks": ["Plane-wave PAW DFT, on perfect crystals, each at its functional's own 0 K lattice. Each film or square line is a flawless single crystal at 295 K, with the bulk's bands, and with walls that are assumed to scatter every electron diffusely. Grain boundaries, liners, surface states and confinement are left out, so the narrowest widths only show that model's limit. It's solved in the relaxation-time approximation, in which each state takes the transport time of the nearest patch of the Fermi surface in the bulk's full Boltzmann solution for scattering by phonons. A mean is over 192 evenly spread orientations, as for long grains in series. This model passed its lab check on elemental metals' films. With diffuse faces the main method differed from 16 measured rises in resistivity of thin single-crystal films, of 6 elemental metals and nearly all from one laboratory, by 39% on average (12 too low), where our limit for passing is 50%, and gave about half of the one magnet's. It differed from 12 less certain values by a factor of 1.5 on average. An earlier study of this model missed a stricter limit on more films. Lines are unchecked. No compound has a firm check. The indices count a conventional cell whose a, b and c are 4.40, 11.14 and 4.17 Å. It came out as an ordered magnet in r²SCAN, and is taken as fully ordered there. Its ordering temperature wasn't calculated. Our search can't find a magnetic order that needs a wider cell, or that is lower only once its own lattice has relaxed. Whether the real crystal keeps this structure wasn't calculated. A magnet's two spins are assumed to conduct apart, with no mixing and no scattering by magnons, so its resistivity can be far too low and its paths far too long."], "members": [{"member": "(001), with the current along [100]"}, {"member": "(001), with the current at right angles to [100]"}, {"member": "(100), with the current along [001]"}, {"member": "(100), with the current at right angles to [001]"}, {"member": "(010), with the current along [001]"}, {"member": "(010), with the current at right angles to [001]"}, {"member": "(110), with the current along [001]"}, {"member": "(110), with the current at right angles to [001]"}, {"member": "(101), with the current along [10-1]"}, {"member": "(101), with the current at right angles to [10-1]"}, {"member": "(011), with the current along [100]"}, {"member": "(011), with the current at right angles to [100]"}, {"member": "(111), with the current along [10-1]"}, {"member": "(111), with the current at right angles to [10-1]"}]}]}